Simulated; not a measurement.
{"formula": "Ba2DyAg5S6", "space_group": "C2/m", "property": "relaxed structure and formation energy", "method": {"name": "r²SCAN", "program": "our DFT code", "known_error": "On compounds of trivalent lanthanides with 4f in the core in our tests, it missed measured volumes by 1.5% and five formation enthalpies by 0.1 eV per atom on average. Its competing phases and elements may have used any of our builds. Put on one zero, their energies agreed within 0.13 meV per atom in nine of ten, but about one magnetic run in fifty ended in another state."}, "notes": ["A learned potential took the relaxation's first steps, and DFT finished it. No distortion of lower symmetry was looked for, except any that an order of spins or orbitals brings, so the crystal may be unstable against one.", "The hull is built from a list of measured and predicted phases of these elements, in the same method. Most of those were relaxed by a learned potential and then loosely by DFT, which in a few left the potential's cell as it was.", "A label such as Ag1 counts that element's sites, in the structure's order.", "Our list of phases has no other structure of this formula, so none was compared.", "Dy is calculated as trivalent, with its 4f electrons held in the core, so their moment and levels are left out. Its PAW file is pslibrary's, regenerated with an added f projector that was set by agreement with VASP.", "Holding 4f in the core leaves false steps in formation energy from one lanthanide to the next. The energy above the hull mostly cancels these steps. A frozen 4f shell overstates the lanthanides' contraction. In our r²SCAN tests against measured cells, insulators' volumes were typically 2% too large with Pr or Nd and 1 to 2% too small with Dy to Tm, against 0.5% too large with Y, La or Lu.", "r²SCAN puts Cu's and Ag's filled d levels too high, so such a compound's gap is typically 0.6 to 1.1 eV too narrow, and can close."], "values": {"formation_energy_eV_per_atom": -1.243, "energy_above_hull_meV_per_atom": 0, "band_gap_eV": 1.62, "gap_is_direct": false, "least_direct_gap_eV": 1.84, "density_g_per_cm3": 5.96, "volume_Å3_per_atom": 23.25, "magnetic_order_without_4f_moments": "none", "dimensions_of_bonding": 3, "is_polar": false, "nearest_neighbours_Å": {"Ag–S": 2.39, "Dy–S": 2.77, "Ba–S": 3.16}, "neighbours": {"Ag1": "2 S at 2.39 Å (180° apart) and 6 Ag (2 at 2.82 and 4 at 2.97 Å)", "Ag2": "4 S (2 at 2.57, 1 at 2.58 and 1 at 2.70 Å) and 1 Ag at 2.82 Å [AgS₄, with angles of 99, 103, 109 and 120°]", "Ag3": "4 S (1 at 2.58, 2 at 2.63 and 1 at 2.89 Å) and 2 Ag at 2.97 Å [AgS₄, with angles of 90, 97, 105 and 127°]", "Ba": "7 S (2 at 3.16, 3 at 3.19 and 2 at 3.29 Å)", "Dy": "6 S (2 at 2.77 and 4 at 2.80 Å) [DyS₆ octahedron, angles 84 to 96°]", "S1": "1 Ag at 2.58 Å, 2 Dy at 2.80 Å and 3 Ba (1 at 3.19 and 2 at 3.29 Å)", "S2": "5 Ag at 2.39 to 2.89 Å and 2 Ba at 3.19 Å", "S3": "3 Ag (2 at 2.57 and 1 at 2.58 Å), 1 Dy at 2.77 Å and 2 Ba at 3.16 Å"}, "shortest_distances_of_other_pairs_Å": {"Ag–Dy": 3.5, "Ag–Ba": 3.8}, "lowest_mixture_of_other_formulas": [{"formula": "BaAg2S2", "space_group": "R-3", "share_of_atoms": 0.417, "formation_energy_eV_per_atom": -1.079, "structure_is_from": "our own calculations"}, {"formula": "BaAg8S5", "space_group": "P2_1/m", "share_of_atoms": 0.333, "formation_energy_eV_per_atom": -0.473, "structure_is_from": "the Materials Project"}, {"formula": "BaDy2S4", "space_group": "Pnma", "share_of_atoms": 0.25, "formation_energy_eV_per_atom": -2.49, "structure_is_from": "the Materials Project"}], "energy_above_that_mixture_meV_per_atom": -14}, "structure": {"cell": {"a": 13.952, "b": 4.179, "c": 11.209, "beta": 95.12}, "sites": [["Ag", "2a", 0, 0, 0], ["Ag", "4i", 0.0186, 0, 0.2526], ["Ag", "4i", 0.3558, 0, 0.0423], ["Ba", "4i", 0.2537, 0, 0.7035], ["Dy", "2d", 0, 0.5, 0.5], ["S", "4i", 0.1251, 0, 0.453], ["S", "4i", 0.1585, 0, 0.1008], ["S", "4i", 0.4126, 0, 0.2677]], "relaxed_in": "r²SCAN", "before_relaxation": {"source": "a guess, made by putting other elements into another crystal's structure, and relaxing or resizing it with learned potentials", "space_group": "C2/m", "cell": {"a": 13.989, "b": 4.186, "c": 11.208, "beta": 95.19}, "sites": [["Ag", "2a", 0, 0, 0], ["Ag", "4i", 0.0172, 0, 0.2556], ["Ag", "4i", 0.3543, 0, 0.0428], ["Ba", "4i", 0.2536, 0, 0.7038], ["Dy", "2d", 0, 0.5, 0.5], ["S", "4i", 0.1246, 0, 0.4532], ["S", "4i", 0.1573, 0, 0.1004], ["S", "4i", 0.412, 0, 0.2678]]}}, "notes_on_the_results": {"notes": ["Through its 2 S, Ag1 shares corners with 8 Ag (Ag–S–Ag 67 to 139°) and 4 Ba. Through its 4 S, Ag2 shares edges with 3 Ba and 2 Dy, and corners with 8 Ag (Ag–S–Ag 67 to 154°) and 3 Ba. Through its 4 S, Ag3 shares edges with 2 Ag and 3 Ba, and corners with 10 Ag (Ag–S–Ag 72 to 154°), 2 Ba and 1 Dy. Through its 7 S, Ba shares faces with 2 Ba, edges with 6 Ag, 2 Ba and 3 Dy, and corners with 7 Ag and 2 Dy. Through its 6 S, Dy shares edges with 4 Ag, 6 Ba and 2 Dy, and corners with 2 Ag and 4 Ba.", "The formation energy is relative to fcc Ag, bcc Ba, hcp Dy (taken without spin, though weak 5d moments would lower that metal by about 20 meV per atom in r²SCAN with 4f frozen) and orthorhombic S₈.", "The BaAg₂S₂ in the mixture lies 27 meV per atom below a measured form, which is in space group P-3m1 (COD 1509711).", "The relaxed crystal is itself among the listed phases, one built by analogy with a form of Ba₂YAg₅S₆.", "No moments survive from a start with parallel spins.", "The band gap is indirect, from Γ to the zone-boundary point k = (1, 0, −0.5). The least direct gap lies at Γ. Here k is in the reciprocal axes of the conventional cell."]}, "run_times": {"relaxation_and_ground_state": ["The learned potential PET-OMat, first guess at the structure, which DFT may not use (14 atoms): 14 s on 4 vCPUs (AMD EPYC).", "Our DFT code, r²SCAN single point (14 atoms, 36 k-points, spin-polarised): 29 s on 4 vCPUs (Intel Xeon).", "Our DFT code, r²SCAN single point (14 atoms, 144 k-points): 15 s on 16 vCPUs (Intel Xeon).", "Our DFT code, r²SCAN relaxation (14 atoms, 36 k-points, 6 steps): 9 s on 16 vCPUs (Intel Xeon).", "Our DFT code, r²SCAN single point with band energies (14 atoms, 36 k-points, bands at 63 k-points): 10 s on 16 vCPUs (Intel Xeon).", "Our DFT code, r²SCAN single point with band energies (14 atoms, 36 k-points, bands at 10 k-points): 20 s on 4 vCPUs (Intel Xeon).", "Together these used 13 vCPU-minutes."]}}